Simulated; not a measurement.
{"formula": "KCd(CO3)F", "space_group": "P-6c2", "property": "infrared spectrum", "method": {"name": "r²SCAN, from the harmonic vibrations at Γ and the Born charges", "program": "dft", "known_error": "In our tests of r²SCAN on 200 measured infrared and Raman lines of 41 crystals, half of the frequencies were within 1.6% and nine in ten within 7%, soft ones worst, but no intensity was compared with a measurement."}, "notes": ["By symmetry, the optical modes are 2A1′ + 4E″, seen in Raman spectra alone; 4A2″, seen in infrared spectra alone; 9E′, seen in both Raman and infrared spectra; and 3A1″ + 4A2′, seen in neither.", "Only a few kinds of bond are examined in naming a mode's motion, so it may also stretch others.", "The lines are at their harmonic, transverse frequencies. Stability away from Γ wasn't calculated. Intensities are areas, averaged over directions and for a mole of the formula as it's written. A relative one has the largest as 100, and is null where symmetry forbids the line. Brackets give the direction of the field that is absorbed. Only the main shares of the kinetic energy are given.", "The remaining notes are on the crystal's structure and ground state.", "The gap in r²SCAN is typically 20 to 30% too narrow, by our tests."], "caution": "The crystal's structure or ground state is in some doubt; see the notes after the results.", "structure": {"cell": {"a": 5.124, "c": 8.9}, "sites": [["K", "2a", 0, 0, 0], ["Cd", "2d", "1/3", "2/3", 0.25], ["C", "2f", "2/3", "1/3", 0.25], ["O", "6k", 0.3858, 0.1308, 0.25], ["F", "2c", "1/3", "2/3", 0]], "relaxed_in": "r²SCAN", "starting_structure": "a measured one from the Crystallography Open Database"}, "values": {"infrared_active_lines": 13, "strongest_line_cm-1": 1441, "its_intensity_km_per_mol": 2561, "total_intensity_km_per_mol": 3507, "highest_polar_longitudinal_frequency_cm-1": 1526, "lines": [{"frequency_cm-1": 62, "symmetry": "E′ (⊥ c)", "relative_intensity": 0, "raman_active": true, "kinetic_energy": "Cd 71%, O 23%"}, {"frequency_cm-1": 85, "symmetry": "E″", "relative_intensity": null, "raman_active": true, "kinetic_energy": "F 77%, O 23%"}, {"frequency_cm-1": 99, "symmetry": "E″", "relative_intensity": null, "raman_active": true, "kinetic_energy": "K 94%"}, {"frequency_cm-1": 106, "symmetry": "E′ (⊥ c)", "relative_intensity": 7, "raman_active": true, "kinetic_energy": "F 60%, K 40%"}, {"frequency_cm-1": 122, "symmetry": "E′ (⊥ c)", "relative_intensity": 0, "raman_active": true, "kinetic_energy": "K 42%, F 31%, Cd 25%"}, {"frequency_cm-1": 128, "symmetry": "A2″ (∥ c)", "relative_intensity": 0, "raman_active": false, "kinetic_energy": "K 42%, Cd 39%"}, {"frequency_cm-1": 145, "symmetry": "A1″", "relative_intensity": null, "raman_active": false, "kinetic_energy": "Cd 45%, O 44%", "motion": "shifts CO₃ groups"}, {"frequency_cm-1": 160, "symmetry": "A2′", "relative_intensity": null, "raman_active": false, "kinetic_energy": "K 96%"}, {"frequency_cm-1": 165, "symmetry": "E″", "relative_intensity": null, "raman_active": true, "kinetic_energy": "O 93%", "motion": "turns CO₃ groups"}, {"frequency_cm-1": 165, "symmetry": "A2″ (∥ c)", "relative_intensity": 5, "raman_active": false, "kinetic_energy": "O 44%, K 41%", "motion": "shifts CO₃ groups"}, {"frequency_cm-1": 177, "symmetry": "E″", "relative_intensity": null, "raman_active": true, "kinetic_energy": "O 78%, F 21%", "motion": "turns CO₃ groups"}, {"frequency_cm-1": 215, "symmetry": "A1″", "relative_intensity": null, "raman_active": false, "kinetic_energy": "Cd 55%, O 34%"}, {"frequency_cm-1": 219, "symmetry": "E′ (⊥ c)", "relative_intensity": 0, "raman_active": true, "kinetic_energy": "O 57%, Cd 28%", "motion": "shifts CO₃ groups"}, {"frequency_cm-1": 221, "symmetry": "E′ (⊥ c)", "relative_intensity": 13, "raman_active": true, "kinetic_energy": "O 57%, Cd 26%", "motion": "shifts CO₃ groups"}, {"frequency_cm-1": 243, "symmetry": "A2′", "relative_intensity": null, "raman_active": false, "kinetic_energy": "O 92%", "motion": "turns CO₃ groups"}, {"frequency_cm-1": 267, "symmetry": "A1′", "relative_intensity": null, "raman_active": true, "kinetic_energy": "O 100%", "motion": "turns CO₃ groups"}, {"frequency_cm-1": 396, "symmetry": "A2″ (∥ c)", "relative_intensity": 7, "raman_active": false, "kinetic_energy": "F 90%", "motion": "stretches Cd–F"}, {"frequency_cm-1": 433, "symmetry": "A2′", "relative_intensity": null, "raman_active": false, "kinetic_energy": "F 92%", "motion": "stretches Cd–F"}, {"frequency_cm-1": 728, "symmetry": "E′ (⊥ c)", "relative_intensity": 0, "raman_active": true, "kinetic_energy": "O 93%", "motion": "bends CO₃ groups"}, {"frequency_cm-1": 728, "symmetry": "E′ (⊥ c)", "relative_intensity": 2, "raman_active": true, "kinetic_energy": "O 93%", "motion": "bends CO₃ groups"}, {"frequency_cm-1": 844, "symmetry": "A2″ (∥ c)", "relative_intensity": 1, "raman_active": false, "kinetic_energy": "C 79%, O 21%", "motion": "bends CO₃ groups"}, {"frequency_cm-1": 851, "symmetry": "A1″", "relative_intensity": null, "raman_active": false, "kinetic_energy": "C 78%, O 22%", "motion": "bends CO₃ groups"}, {"frequency_cm-1": 1085, "symmetry": "A2′", "relative_intensity": null, "raman_active": false, "kinetic_energy": "O 100%", "motion": "stretches C–O symmetrically"}, {"frequency_cm-1": 1085, "symmetry": "A1′", "relative_intensity": null, "raman_active": true, "kinetic_energy": "O 100%", "motion": "stretches C–O symmetrically"}, {"frequency_cm-1": 1438, "symmetry": "E′ (⊥ c)", "relative_intensity": 2, "raman_active": true, "kinetic_energy": "C 73%, O 27%", "motion": "stretches C–O antisymmetrically"}, {"frequency_cm-1": 1441, "symmetry": "E′ (⊥ c)", "relative_intensity": 100, "raman_active": true, "kinetic_energy": "C 73%, O 27%", "motion": "stretches C–O antisymmetrically"}]}, "measured": ["The measured highest infrared-active phonon that isn't an LO mode is 1432 cm⁻¹, the peak of a broad band, by infrared spectroscopy, on a powder in KBr (Zou et al., RSC Advances, 2015).", "A measured frequency includes anharmonicity, which a harmonic one leaves out, and a mode that the measurement doesn't see can lie higher."], "ground_state": {"method": "r²SCAN", "program": "dft", "energy_above_hull_meV_per_atom": 0, "magnetic_order": "none"}, "notes_on_the_results": {"notes": ["The Born charges, as means over directions and each element's atoms, are 1.21 for K, 2.37 for Cd, 2.06 for C, −1.48 for O and −1.21 for F. A line's dipole needn't follow from the mean Born charges, since their principal values run from 0.20 to 2.99 for C, from −2.42 to −0.67 for O and from −1.80 to −0.92 for F.", "The remaining notes are on the crystal's structure and ground state.", "Learned potentials relaxed some other structures of this formula and put them higher, and DFT didn't calculate them, so one may still be lower."]}, "run_times": {"this_property": ["r²SCAN DFPT Γ-point phonons, permittivity and Born charges with their ground state (14 atoms, 75 k-points, further k-points of its own for the field's response): 28 s on 16 vCPUs (AMD EPYC)."]}}